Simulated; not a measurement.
{"formula": "La2Ag2O2TeSe", "space_group": "P4mm", "property": "point defect", "of": {"defect": "O vacancy"}, "method": {"name": "DD-RSH-CAM supercell at one k-point, with the atoms held where r²SCAN left them after a search in PBEsol, and corrected for its size", "program": "VASP 6.6.1, with our DFT code for the band gap and the permittivities, and pydefect 0.10.1 for the correction", "known_error": "Seven anion vacancies' levels were 0.2 eV from measured ones on average."}, "notes": ["Charges from +2 to 0 were calculated, in a supercell of 64 atoms whose images lie 11.8 Å apart. There, at one mean-value k-point, away from Γ, VASP relaxed five defect structures with PBEsol, and then, with r²SCAN, the best at each charge that the defect held. A relaxation stops, often at its first step in the second functional, once it is predicted to gain under 4 meV more in the first or 8 meV in the second, and that gain is counted. One that runs out of steps may have up to 50 meV left. The size correction (after Kumagai and Oba) uses a static permittivity of 17 to 23 by axis.", "In our tests on nine oxides of Zn, Cd or main-group metals, DD-RSH-CAM's gap was always wider than the measured one, by 0.7 eV on average. So this gap may be too wide, and levels may lie nearer one edge or both than is given.", "The remaining notes are on the crystal's structure and ground state.", "r²SCAN puts Cu's and Ag's filled d levels too high, so such a compound's gap is typically 0.6 to 1.1 eV too narrow, and can close.", "With spin–orbit coupling a gap in r²SCAN is usually too narrow, so it needn't be nearer the real one than the gap without."], "caution": "Some of these results are doubtful; see the notes after them.", "values": {"host_band_gap_eV": 2.36, "stable_charges": [2, 1, 0], "further_charges_may_be_stable": true, "transition_levels": [{"charges": "+2/+1", "above_valence_band_eV": 0.94, "below_conduction_band_eV": 1.42}, {"charges": "+1/0", "above_valence_band_eV": 1.89, "below_conduction_band_eV": 0.48}]}, "structure": {"cell": {"a": 4.183, "c": 9.701}, "sites": [["Ag", "2c", 0.5, 0, 0], ["La", "1a", 0, 0, 0.3555], ["La", "1b", 0.5, 0.5, 0.5995], ["O", "2c", 0.5, 0, 0.4788], ["Te", "1a", 0, 0, 0.7943], ["Se", "1b", 0.5, 0.5, 0.1888]], "relaxed_in": "r²SCAN", "starting_structure": "a calculated one from the Open Quantum Materials Database"}, "ground_state": {"method": "r²SCAN", "program": "our DFT code", "energy_above_hull_meV_per_atom": 3, "magnetic_order": "none"}, "notes_on_the_results": {"notes": ["VASP then ran DD-RSH-CAM on three of the defect's structures and on the perfect cell, with the atoms held. Those are the states that were stable in r²SCAN or might become so, and the hybrid hasn't tested any other charge. The valence-band top is the perfect cell's highest level, moved by r²SCAN's step from its k-point to the true top, and the gap of 2.4 eV is DD-RSH-CAM's by our DFT code. These values leave out spin–orbit coupling, which narrows the ground state's gap by 0.19 eV. DD-RSH-CAM's share of exact exchange falls from 100% at short range to 14% at long range, which is the inverse of the crystal's electronic permittivity, and is half way between at 0.4 Å.", "As the Fermi level rises through the gap, the defect's charge goes from +2 to +1, then 0. (+2/+1) lies 0.94 eV above the valence-band top and 1.42 eV below the conduction-band bottom. (+1/0) lies 1.89 eV above the valence-band top and 0.48 eV below the conduction-band bottom. No negative state was found to be stable in the gap.", "Counting from the valence-band top, the study from r²SCAN's energies, in HSE06's gap of 2.0 eV, has (+2/+1) at 0.85 eV; (+1/0) at 1.80 eV. That puts (+2/+1) 1.19 eV and (+1/0) 0.24 eV below HSE06's conduction-band bottom.", "At a charge of +2, its 4 nearest La (at first 2.40 Å away) move about 0.25 Å outwards. At a charge of +1, with one unpaired electron and 83% of the atoms' spin on four La, its 4 nearest La (at first 2.40 Å away) move about 0.1 Å outwards. At a charge of 0, its 4 nearest La (at first 2.40 Å away) move about 0.1 Å outwards.", "No run was made at a negative charge, since the search stops where PBEsol shows no level of the defect's own for more electrons, so such a state isn't ruled out."]}, "run_times": {"this_property": ["Our DFT code, r²SCAN DFPT permittivity and Born charges with their ground state (8 atoms, 100 k-points, further k-points of its own for the field's response): 84 s on 4 vCPUs (AMD EPYC).", "Our DFT code, RPA@r²SCAN dielectric matrix at one q-point with its ground state (8 atoms, 4 k-points, 708 empty bands, 150 eV screening cutoff): 8 s on 16 vCPUs (AMD EPYC).", "Our DFT code, DD-RSH-CAM single point (8 atoms, 64 k-points): 40 s on 16 vCPUs (AMD EPYC).", "Our DFT code, DD-RSH-CAM's screened stand-in single point with band energies (8 atoms, 64 k-points, bands at 1 k-point): 59 s on 16 vCPUs (AMD EPYC).", "Our DFT code, r²SCAN single point (8 atoms, 64 k-points): 11 s on 4 vCPUs (AMD EPYC).", "Our DFT code, HSE06 single point with band energies (8 atoms, 64 k-points, bands at 1 k-point): 46 s on 16 vCPUs (AMD EPYC).", "Our DFT code, r²SCAN single point with band energies (8 atoms, 147 k-points, bands at 4 k-points): 12 s on 4 vCPUs (AMD EPYC).", "Our DFT code, r²SCAN DFPT Γ-point phonons, permittivity and Born charges with their ground state (8 atoms, 100 k-points, further k-points of its own for the field's response): 39 s on 16 vCPUs (AMD EPYC).", "pydefect, finite-size charge corrections, 7 runs: 2 s each on 4 vCPUs, summing to 14 s.", "Its runs, timed or not, include those on the perfect crystal, and the semilocal search for the defect's structures."]}}